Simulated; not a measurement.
{"material": "monolayer BiOI on Ag(111)", "family": "contacts to monolayer semiconductors", "design": {"channel": "BiOI", "contact": "Ag", "face": null}, "system": "monolayer BiOI on Ag(111)", "channel": "BiOI", "contact": "Ag", "contact_structure": "fcc", "contact_face": "(111)", "method": "One unstrained sheet on a slab of the contact, relaxed in r²SCAN+rVV10 by our DFT code, with 0.1 eV of Gaussian smearing, from a structure that the learned potential PET-MAD had chosen and relaxed. The Fermi level and the electrostatic potential are from r²SCAN+rVV10 single points in our DFT code. The work of separation is from r²SCAN+rVV10 single points on the whole and its two parts, in our DFT code. The free sheet's HSE06 band edges, from our DFT code, with spin–orbit shifts from HSE06 runs with and without the coupling in our DFT code, are placed by the electrostatic potential at the sheet's innermost atoms. The values are the cells' weighted mean. The check against measurements used spin–orbit shifts from r²SCAN+rVV10 in VASP, and wasn't repeated with the shifts that are used here.", "check_against_measurements": {"summary": "Against published spectra of 18 monolayers on clean conductors (such as those of Bruix et al.), hole barriers were 0.20 eV off (root mean square, and 0.64 at worst), and the change from one channel to another 0.13 eV off, while three monolayer transistors' electron barriers (Xing et al. and Liu et al.) were 0.16 to 0.63 eV under the calculated ones. The change from one contact to another is much less sure: in those spectra it was 0.23 eV off, no better than predicting no change (0.20), and in devices, mostly of thicker flakes that were calculated as one sheet, it was 0.34 eV off against 0.42, a gain that rests on one laboratory's series, with only 5 of 14 large calculated changes measured at half their size or more. One more measured contact gave no result, as its relaxation didn't settle. A later comparison, with one spectrum each of MoSSe, WSSe, PtTe₂, phosphorene, arsenene and PbI₂ (such as that of Sakano et al.), was worse: their hole barriers were 0.38 eV off (0.73 for phosphorene), and a change of channel 0.41 eV, against 0.73 for predicting none. Beyond those, only the dichalcogenides of Mo and W, PtSe₂, InSe and GaSe were compared. The other properties, the metallic compounds and most of the other contacts weren't.", "properties": {"electron barrier": {"bar": "missed, with an error of 0.23 eV in a change of contact in spectra, against 0.20 for predicting no change, though it met the bar in devices and, over all the spectra, for a change of channel", "least_change_taken_as_resolved": "0.45 eV"}, "hole barrier": {"bar": "missed, with an error of 0.23 eV in a change of contact in spectra, against 0.20 for predicting no change, though it met the bar in devices and, over all the spectra, for a change of channel", "least_change_taken_as_resolved": "0.45 eV"}}, "failed": {"a barrier's change between two contacts, against spectra": "an error in a change of 0.23 eV, against a bar of 0.40 and 0.20 for predicting no change, though it beat that against devices"}}, "limits": "This is an ideal, clean and static contact to an undoped sheet, unlike a metal that is evaporated straight onto one. The free sheet's edges are moved rigidly, which leaves out the contact's screening of the gap and the mixing of their states. Barriers read from transistors can be far lower. Only pure Fe, Co and Ni have spin, and no charge density wave is looked for, though a contact's free top layer can relax into one. The sheet can shift one thin slab's work function by up to about 0.3 eV.", "caution": "Some of these results are doubtful; see the notes after them.", "definitions": "The electron barrier is the sheet's conduction edge less the Fermi level, and the hole barrier the Fermi level less its valence edge. The spacing is between the two facing planes of atoms. The work of separation parts the two without letting either relax.", "free_sheet": {"structure": "matlockite type", "lattice_A": [3.984, 3.984], "ionisation_energy_eV": 6.767, "electron_affinity_eV": 4.824}, "values": {"electron_barrier_eV": -0.665, "hole_barrier_eV": 2.608, "work_function_of_slab_underside_eV": 4.447, "vacuum_level_change_on_adding_sheet_eV": -0.252, "rigid_work_of_separation_J_per_m2": 0.459, "spacing_between_outer_planes_A": 2.988}, "cells": [{"contact_thickness": "4 planes", "contact_strains": [0.0344, -0.0046], "area_A2": 111.13, "weight": 0.5, "values": {"electron_barrier_eV": -0.665, "hole_barrier_eV": 2.608, "work_function_of_slab_underside_eV": 4.482, "vacuum_level_change_on_adding_sheet_eV": -0.287, "rigid_work_of_separation_J_per_m2": 0.447, "spacing_between_outer_planes_A": 3.001}, "largest_force_eV_per_A": 0.038, "structure_from_learned_potential": {"cell_A": [[3.984, 7.969, 0.0], [-11.953, 3.984, 0.0], [0.0, 0.0, 30.168]], "symbols": ["Bi", "I", "Bi", "O", "O", "I", "Bi", "I", "Bi", "O", "O", "I", "Bi", "I", "Bi", "O", "O", "I", "Bi", "I", "Bi", "O", "O", "I", "Bi", "I", "Bi", "O", "O", "I", "Bi", "I", "Bi", "O", "O", "I", "Bi", "I", "Bi", "O", "O", "I", "Ag", "Ag", "Ag", "Ag", "Ag", "Ag", "Ag", "Ag", "Ag", "Ag", "Ag", "Ag", "Ag", "Ag", "Ag", "Ag", "Ag", "Ag", "Ag", "Ag", "Ag", "Ag", "Ag", "Ag", "Ag", "Ag", "Ag", "Ag", "Ag", "Ag", "Ag", "Ag", "Ag", "Ag", "Ag", "Ag", "Ag", "Ag", "Ag", "Ag", "Ag", "Ag", "Ag", "Ag", "Ag", "Ag", "Ag", "Ag", "Ag", "Ag", "Ag", "Ag", "Ag", "Ag", "Ag", "Ag", "Ag", "Ag", "Ag", "Ag"], "positions_A": [[-11.826, 8.057, 21.311], [-9.834, 10.048, 23.168], [-9.84, 10.05, 18.879], [-11.827, 10.049, 20.063], [-9.834, 8.056, 20.061], [-11.824, 8.049, 16.899], [-11.825, 12.042, 21.312], [-9.835, 14.032, 23.168], [-9.838, 14.033, 18.878], [-11.828, 14.033, 20.062], [-9.836, 12.04, 20.061], [-11.821, 12.043, 16.904], [-7.844, 8.063, 21.311], [-5.849, 10.047, 23.168], [-5.852, 10.05, 18.878], [-7.841, 10.047, 20.062], [-5.849, 8.055, 20.06], [-7.844, 8.064, 16.889], [-7.843, 12.044, 21.309], [-5.849, 14.031, 23.168], [-5.85, 14.034, 18.88], [-7.842, 14.034, 20.062], [-5.848, 12.04, 20.06], [-7.842, 12.039, 16.975], [-3.857, 4.074, 21.313], [-1.866, 6.064, 23.167], [-1.869, 6.061, 18.885], [-3.858, 6.064, 20.064], [-1.865, 4.073, 20.061], [-3.852, 4.074, 16.909], [-3.859, 8.06, 21.313], [-1.865, 10.048, 23.167], [-1.869, 10.049, 18.891], [-3.856, 10.048, 20.062], [-1.866, 8.057, 20.061], [-3.854, 8.054, 16.889], [-3.861, 12.045, 21.313], [-1.864, 14.031, 23.167], [-1.867, 14.036, 18.887], [-3.857, 14.032, 20.063], [-1.865, 12.04, 20.061], [-3.86, 12.041, 16.897], [0.043, 0.006, 13.998], [1.38, 2.66, 14.002], [-1.553, 2.392, 13.992], [-4.477, 2.132, 13.999], [2.699, 5.331, 14.005], [-0.224, 5.057, 14.004], [-3.132, 4.799, 14.005], [-6.065, 4.532, 14.001], [-8.993, 4.261, 14.008], [1.116, 7.705, 14.006], [-1.813, 7.433, 14.002], [-4.746, 7.171, 14.004], [-7.657, 6.913, 14.003], [-3.401, 9.835, 14.002], [-6.321, 9.581, 13.997], [-7.88, 10.271, 11.684], [-10.537, 4.958, 11.684], [-1.505, 0.708, 11.684], [-0.443, 8.412, 11.684], [-9.208, 7.615, 11.684], [-0.177, 3.365, 11.684], [-3.099, 3.099, 11.684], [-6.021, 2.833, 11.684], [-4.958, 10.537, 11.684], [1.151, 6.021, 11.684], [-1.771, 5.755, 11.684], [-4.693, 5.49, 11.684], [-7.615, 5.224, 11.684], [-3.365, 8.146, 11.684], [-6.287, 7.88, 11.684], [-7.792, 8.589, 9.349], [-6.464, 11.245, 9.349], [2.568, 6.995, 9.349], [-0.354, 6.729, 9.349], [-9.12, 5.932, 9.349], [-0.088, 1.682, 9.349], [-3.01, 1.417, 9.349], [-1.948, 9.12, 9.349], [-4.87, 8.854, 9.349], [1.24, 4.339, 9.349], [-1.682, 4.073, 9.349], [-4.604, 3.807, 9.349], [-7.526, 3.542, 9.349], [-3.276, 6.464, 9.349], [-6.198, 6.198, 9.349], [-7.703, 6.906, 7.0], [-6.375, 9.563, 7.0], [2.656, 5.313, 7.0], [-0.266, 5.047, 7.0], [-9.031, 4.25, 7.0], [0.0, 0.0, 7.0], [1.062, 7.703, 7.0], [-1.859, 7.438, 7.0], [-4.781, 7.172, 7.0], [1.328, 2.656, 7.0], [-1.594, 2.391, 7.0], [-4.516, 2.125, 7.0], [-3.453, 9.828, 7.0], [-3.188, 4.781, 7.0], [-6.11, 4.516, 7.0]]}, "structure_after_dft": {"cell_A": [[3.984, 7.969, 0.0], [-11.953, 3.984, 0.0], [0.0, 0.0, 30.168]], "symbols": ["Bi", "I", "Bi", "O", "O", "I", "Bi", "I", "Bi", "O", "O", "I", "Bi", "I", "Bi", "O", "O", "I", "Bi", "I", "Bi", "O", "O", "I", "Bi", "I", "Bi", "O", "O", "I", "Bi", "I", "Bi", "O", "O", "I", "Bi", "I", "Bi", "O", "O", "I", "Ag", "Ag", "Ag", "Ag", "Ag", "Ag", "Ag", "Ag", "Ag", "Ag", "Ag", "Ag", "Ag", "Ag", "Ag", "Ag", "Ag", "Ag", "Ag", "Ag", "Ag", "Ag", "Ag", "Ag", "Ag", "Ag", "Ag", "Ag", "Ag", "Ag", "Ag", "Ag", "Ag", "Ag", "Ag", "Ag", "Ag", "Ag", "Ag", "Ag", "Ag", "Ag", "Ag", "Ag", "Ag", "Ag", "Ag", "Ag", "Ag", "Ag", "Ag", "Ag", "Ag", "Ag", "Ag", "Ag", "Ag", "Ag", "Ag", "Ag"], "positions_A": [[-11.829, 8.053, 21.307], [-9.837, 10.049, 23.144], [-9.841, 10.047, 18.874], [-11.831, 10.046, 20.073], [-9.837, 8.056, 20.079], [-11.83, 8.048, 16.957], [-11.829, 12.038, 21.305], [-9.839, 14.033, 23.142], [-9.838, 14.031, 18.872], [-11.833, 14.032, 20.072], [-9.839, 12.039, 20.077], [-11.825, 12.035, 16.964], [-7.845, 8.059, 21.307], [-5.85, 10.049, 23.142], [-5.852, 10.048, 18.873], [-7.844, 10.047, 20.072], [-5.852, 8.056, 20.076], [-7.846, 8.055, 16.955], [-7.845, 12.04, 21.305], [-5.851, 14.032, 23.144], [-5.849, 14.032, 18.875], [-7.845, 14.033, 20.072], [-5.851, 12.041, 20.075], [-7.847, 12.038, 16.992], [-3.86, 4.07, 21.306], [-1.869, 6.065, 23.142], [-1.87, 6.058, 18.874], [-3.861, 6.064, 20.072], [-1.869, 4.071, 20.076], [-3.856, 4.074, 16.969], [-3.86, 8.055, 21.307], [-1.868, 10.049, 23.142], [-1.87, 10.047, 18.879], [-3.857, 10.048, 20.072], [-1.869, 8.055, 20.072], [-3.864, 8.05, 16.958], [-3.86, 12.042, 21.306], [-1.867, 14.032, 23.142], [-1.867, 14.037, 18.874], [-3.859, 14.034, 20.073], [-1.868, 12.04, 20.071], [-3.873, 12.044, 16.962], [0.046, 0.002, 13.96], [1.384, 2.652, 13.957], [-1.554, 2.384, 13.954], [-4.485, 2.124, 13.959], [2.699, 5.322, 13.958], [-0.222, 5.047, 13.97], [-3.134, 4.784, 13.972], [-6.062, 4.524, 13.965], [-8.99, 4.249, 13.975], [1.115, 7.708, 13.974], [-1.818, 7.43, 13.963], [-4.75, 7.166, 13.971], [-7.659, 6.912, 13.969], [-3.399, 9.832, 13.962], [-6.317, 9.576, 13.955], [-7.88, 10.271, 11.661], [-10.537, 4.958, 11.661], [-1.505, 0.708, 11.661], [-0.443, 8.412, 11.661], [-9.208, 7.615, 11.661], [-0.177, 3.365, 11.661], [-3.099, 3.099, 11.661], [-6.021, 2.833, 11.661], [-4.958, 10.537, 11.661], [1.151, 6.021, 11.661], [-1.771, 5.755, 11.661], [-4.693, 5.49, 11.661], [-7.615, 5.224, 11.661], [-3.365, 8.146, 11.661], [-6.287, 7.88, 11.661], [-7.792, 8.589, 9.343], [-6.464, 11.245, 9.343], [2.568, 6.995, 9.343], [-0.354, 6.729, 9.343], [-9.12, 5.932, 9.343], [-0.088, 1.682, 9.343], [-3.01, 1.417, 9.343], [-1.948, 9.12, 9.343], [-4.87, 8.854, 9.343], [1.24, 4.339, 9.343], [-1.682, 4.073, 9.343], [-4.604, 3.807, 9.343], [-7.526, 3.542, 9.343], [-3.276, 6.464, 9.343], [-6.198, 6.198, 9.343], [-7.703, 6.906, 7.03], [-6.375, 9.563, 7.03], [2.656, 5.313, 7.03], [-0.266, 5.047, 7.03], [-9.031, 4.25, 7.03], [0.0, 0.0, 7.03], [1.062, 7.703, 7.03], [-1.859, 7.438, 7.03], [-4.781, 7.172, 7.03], [1.328, 2.656, 7.03], [-1.594, 2.391, 7.03], [-4.516, 2.125, 7.03], [-3.453, 9.828, 7.03], [-3.188, 4.781, 7.03], [-6.11, 4.516, 7.03]]}}, {"contact_thickness": "5 planes", "contact_strains": [0.0344, -0.0046], "area_A2": 111.13, "weight": 0.5, "values": {"electron_barrier_eV": -0.665, "hole_barrier_eV": 2.608, "work_function_of_slab_underside_eV": 4.412, "vacuum_level_change_on_adding_sheet_eV": -0.216, "rigid_work_of_separation_J_per_m2": 0.472, "spacing_between_outer_planes_A": 2.975}, "largest_force_eV_per_A": 0.024, "structure_from_learned_potential": {"cell_A": [[3.984, 7.969, 0.0], [-11.953, 3.984, 0.0], [0.0, 0.0, 32.547]], "symbols": ["Bi", "I", "Bi", "O", "O", "I", "Bi", "I", "Bi", "O", "O", "I", "Bi", "I", "Bi", "O", "O", "I", "Bi", "I", "Bi", "O", "O", "I", "Bi", "I", "Bi", "O", "O", "I", "Bi", "I", "Bi", "O", "O", "I", "Bi", "I", "Bi", "O", "O", "I", "Ag", "Ag", "Ag", "Ag", "Ag", "Ag", "Ag", "Ag", "Ag", "Ag", "Ag", "Ag", "Ag", "Ag", "Ag", "Ag", "Ag", "Ag", "Ag", "Ag", "Ag", "Ag", "Ag", "Ag", "Ag", "Ag", "Ag", "Ag", "Ag", "Ag", "Ag", "Ag", "Ag", "Ag", "Ag", "Ag", "Ag", "Ag", "Ag", "Ag", "Ag", "Ag", "Ag", "Ag", "Ag", "Ag", "Ag", "Ag", "Ag", "Ag", "Ag", "Ag", "Ag", "Ag", "Ag", "Ag", "Ag", "Ag", "Ag", "Ag", "Ag", "Ag", "Ag", "Ag", "Ag", "Ag", "Ag", "Ag", "Ag", "Ag", "Ag", "Ag", "Ag", "Ag", "Ag"], "positions_A": [[-4.752, 10.504, 23.69], [-2.758, 12.494, 25.547], [-2.765, 12.496, 21.253], [-4.753, 12.493, 22.437], [-2.764, 10.502, 22.438], [-4.746, 10.495, 19.23], [-4.751, 14.49, 23.69], [-2.759, 16.477, 25.546], [-2.763, 16.48, 21.259], [-4.752, 16.48, 22.438], [-2.762, 14.488, 22.435], [-4.745, 14.491, 19.273], [-0.767, 10.507, 23.684], [1.226, 12.49, 25.546], [1.226, 12.496, 21.253], [-0.769, 12.495, 22.438], [1.227, 10.501, 22.436], [-0.759, 10.504, 19.33], [-0.768, 14.487, 23.687], [1.226, 16.477, 25.547], [1.221, 16.48, 21.263], [-0.769, 16.482, 22.44], [1.228, 14.488, 22.439], [-0.765, 14.482, 19.319], [3.216, 6.524, 23.689], [5.21, 8.508, 25.546], [5.207, 8.51, 21.264], [3.22, 8.508, 22.437], [5.21, 6.519, 22.436], [3.221, 6.525, 19.249], [3.214, 10.507, 23.688], [5.212, 12.491, 25.546], [5.211, 12.497, 21.264], [3.222, 12.497, 22.438], [5.212, 10.503, 22.437], [3.215, 10.504, 19.308], [3.218, 14.493, 23.688], [5.212, 16.477, 25.547], [5.208, 16.481, 21.25], [3.219, 16.476, 22.438], [5.211, 14.486, 22.435], [3.214, 14.494, 19.238], [0.055, 0.01, 16.363], [1.37, 2.664, 16.372], [-1.557, 2.392, 16.375], [-4.472, 2.132, 16.372], [2.688, 5.318, 16.367], [-0.219, 5.054, 16.366], [-3.14, 4.782, 16.362], [-6.071, 4.526, 16.37], [-8.987, 4.257, 16.37], [1.111, 7.73, 16.372], [-1.82, 7.451, 16.369], [-4.731, 7.178, 16.373], [-7.652, 6.923, 16.371], [-3.403, 9.829, 16.369], [-6.333, 9.555, 16.366], [-7.88, 10.271, 14.044], [-10.537, 4.958, 14.044], [-1.505, 0.708, 14.044], [-0.443, 8.412, 14.044], [-9.208, 7.615, 14.044], [-0.177, 3.365, 14.044], [-3.099, 3.099, 14.044], [-6.021, 2.833, 14.044], [-4.958, 10.537, 14.044], [1.151, 6.021, 14.044], [-1.771, 5.755, 14.044], [-4.693, 5.49, 14.044], [-7.615, 5.224, 14.044], [-3.365, 8.146, 14.044], [-6.287, 7.88, 14.044], [-7.792, 8.589, 11.701], [-6.464, 11.245, 11.701], [2.568, 6.995, 11.701], [-0.354, 6.729, 11.701], [-9.12, 5.932, 11.701], [-0.088, 1.682, 11.701], [-3.01, 1.417, 11.701], [-1.948, 9.12, 11.701], [-4.87, 8.854, 11.701], [1.24, 4.339, 11.701], [-1.682, 4.073, 11.701], [-4.604, 3.807, 11.701], [-7.526, 3.542, 11.701], [-3.276, 6.464, 11.701], [-6.198, 6.198, 11.701], [-7.703, 6.906, 9.35], [-6.375, 9.563, 9.35], [2.656, 5.313, 9.35], [-0.266, 5.047, 9.35], [-9.031, 4.25, 9.35], [0.0, 0.0, 9.35], [1.062, 7.703, 9.35], [-1.859, 7.438, 9.35], [-4.781, 7.172, 9.35], [1.328, 2.656, 9.35], [-1.594, 2.391, 9.35], [-4.516, 2.125, 9.35], [-3.453, 9.828, 9.35], [-3.188, 4.781, 9.35], [-6.11, 4.516, 9.35], [-7.615, 5.224, 7.0], [-6.287, 7.88, 7.0], [-9.208, 7.615, 7.0], [-0.177, 3.365, 7.0], [-4.958, 10.537, 7.0], [-7.88, 10.271, 7.0], [1.151, 6.021, 7.0], [-1.771, 5.755, 7.0], [-4.693, 5.49, 7.0], [-10.537, 4.958, 7.0], [-1.505, 0.708, 7.0], [-0.443, 8.412, 7.0], [-3.365, 8.146, 7.0], [-3.099, 3.099, 7.0], [-6.021, 2.833, 7.0]]}, "structure_after_dft": {"cell_A": [[3.984, 7.969, 0.0], [-11.953, 3.984, 0.0], [0.0, 0.0, 32.547]], "symbols": ["Bi", "I", "Bi", "O", "O", "I", "Bi", "I", "Bi", "O", "O", "I", "Bi", "I", "Bi", "O", "O", "I", "Bi", "I", "Bi", "O", "O", "I", "Bi", "I", "Bi", "O", "O", "I", "Bi", "I", "Bi", "O", "O", "I", "Bi", "I", "Bi", "O", "O", "I", "Ag", "Ag", "Ag", "Ag", "Ag", "Ag", "Ag", "Ag", "Ag", "Ag", "Ag", "Ag", "Ag", "Ag", "Ag", "Ag", "Ag", "Ag", "Ag", "Ag", "Ag", "Ag", "Ag", "Ag", "Ag", "Ag", "Ag", "Ag", "Ag", "Ag", "Ag", "Ag", "Ag", "Ag", "Ag", "Ag", "Ag", "Ag", "Ag", "Ag", "Ag", "Ag", "Ag", "Ag", "Ag", "Ag", "Ag", "Ag", "Ag", "Ag", "Ag", "Ag", "Ag", "Ag", "Ag", "Ag", "Ag", "Ag", "Ag", "Ag", "Ag", "Ag", "Ag", "Ag", "Ag", "Ag", "Ag", "Ag", "Ag", "Ag", "Ag", "Ag", "Ag", "Ag", "Ag"], "positions_A": [[-4.755, 10.499, 23.653], [-2.763, 12.496, 25.49], [-2.766, 12.494, 21.226], [-4.756, 12.493, 22.42], [-2.764, 10.501, 22.421], [-4.748, 10.494, 19.29], [-4.754, 14.487, 23.652], [-2.763, 16.479, 25.489], [-2.762, 16.477, 21.218], [-4.755, 16.48, 22.418], [-2.764, 14.487, 22.419], [-4.75, 14.492, 19.311], [-0.77, 10.502, 23.654], [1.223, 12.493, 25.491], [1.227, 12.494, 21.227], [-0.772, 12.494, 22.422], [1.224, 10.501, 22.424], [-0.765, 10.503, 19.34], [-0.77, 14.485, 23.653], [1.222, 16.479, 25.493], [1.221, 16.476, 21.225], [-0.771, 16.478, 22.42], [1.224, 14.487, 22.425], [-0.769, 14.482, 19.33], [3.216, 6.518, 23.653], [5.208, 8.51, 25.489], [5.206, 8.507, 21.225], [3.219, 8.508, 22.419], [5.208, 6.518, 22.417], [3.215, 6.521, 19.297], [3.216, 10.503, 23.653], [5.209, 12.493, 25.49], [5.21, 12.499, 21.226], [3.218, 12.496, 22.423], [5.208, 10.502, 22.415], [3.206, 10.502, 19.33], [3.215, 14.488, 23.656], [5.21, 16.479, 25.491], [5.206, 16.481, 21.224], [3.215, 16.477, 22.422], [5.208, 14.486, 22.422], [3.211, 14.491, 19.295], [0.062, 0.018, 16.336], [1.372, 2.664, 16.341], [-1.558, 2.397, 16.347], [-4.472, 2.134, 16.344], [2.687, 5.317, 16.341], [-0.214, 5.056, 16.338], [-3.137, 4.787, 16.325], [-6.078, 4.521, 16.325], [-8.991, 4.259, 16.338], [1.112, 7.725, 16.33], [-1.821, 7.452, 16.34], [-4.735, 7.182, 16.344], [-7.649, 6.92, 16.345], [-3.405, 9.828, 16.341], [-6.344, 9.556, 16.34], [-7.88, 10.271, 14.029], [-10.537, 4.958, 14.029], [-1.505, 0.708, 14.029], [-0.443, 8.412, 14.029], [-9.208, 7.615, 14.029], [-0.177, 3.365, 14.029], [-3.099, 3.099, 14.029], [-6.021, 2.833, 14.029], [-4.958, 10.537, 14.029], [1.151, 6.021, 14.029], [-1.771, 5.755, 14.029], [-4.693, 5.49, 14.029], [-7.615, 5.224, 14.029], [-3.365, 8.146, 14.029], [-6.287, 7.88, 14.029], [-7.792, 8.589, 11.705], [-6.464, 11.245, 11.705], [2.568, 6.995, 11.705], [-0.354, 6.729, 11.705], [-9.12, 5.932, 11.705], [-0.088, 1.682, 11.705], [-3.01, 1.417, 11.705], [-1.948, 9.12, 11.705], [-4.87, 8.854, 11.705], [1.24, 4.339, 11.705], [-1.682, 4.073, 11.705], [-4.604, 3.807, 11.705], [-7.526, 3.542, 11.705], [-3.276, 6.464, 11.705], [-6.198, 6.198, 11.705], [-7.703, 6.906, 9.378], [-6.375, 9.563, 9.378], [2.656, 5.313, 9.378], [-0.266, 5.047, 9.378], [-9.031, 4.25, 9.378], [0.0, 0.0, 9.378], [1.062, 7.703, 9.378], [-1.859, 7.438, 9.378], [-4.781, 7.172, 9.378], [1.328, 2.656, 9.378], [-1.594, 2.391, 9.378], [-4.516, 2.125, 9.378], [-3.453, 9.828, 9.378], [-3.188, 4.781, 9.378], [-6.11, 4.516, 9.378], [-7.615, 5.224, 7.059], [-6.287, 7.88, 7.059], [-9.208, 7.615, 7.059], [-0.177, 3.365, 7.059], [-4.958, 10.537, 7.059], [-7.88, 10.271, 7.059], [1.151, 6.021, 7.059], [-1.771, 5.755, 7.059], [-4.693, 5.49, 7.059], [-10.537, 4.958, 7.059], [-1.505, 0.708, 7.059], [-0.443, 8.412, 7.059], [-3.365, 8.146, 7.059], [-3.099, 3.099, 7.059], [-6.021, 2.833, 7.059]]}}], "notes_on_the_results": {"notes": ["in the slab's own method the sheet's conduction edge lies at −0.51 eV from the Fermi level, so with 0.1 eV of smearing electrons enter that band and hold the Fermi level there; the electron barrier uses HSE06's edge with its spin–orbit shift, which lies at −0.16 eV from that one", "a negative electron barrier means that there is none, and its size is overstated, by up to 0.16 eV, since in the slab's own method, which has no spin–orbit coupling, that band begins to fill so much later", "some of the sheet's atoms lie about a bond's length from the contact's, so mixed states may lie in its gap"]}, "run_times": ["starting structure from the learned potential PET-MAD, 2 runs (102 to 117 atoms): 37 to 43 s each on 16 vCPUs (AMD EPYC).", "r²SCAN+rVV10 relaxation in our DFT code, 2 runs (102 to 117 atoms): 457 to 958 s each on 60 vCPUs (Intel Xeon).", "r²SCAN+rVV10 single point in our DFT code, 2 runs (102 to 117 atoms): 207 to 386 s each on 60 vCPUs (Intel Xeon).", "r²SCAN+rVV10 single points on the whole and its two parts in our DFT code, 2 runs (102 to 117 atoms): 200 to 218 s each on 60 vCPUs (AMD EPYC).", "HSE06 run on the free sheet of BiOI for its spin–orbit shifts, without the coupling, started from r²SCAN, in our DFT code (6 atoms): 30 s on 16 vCPUs (Intel Xeon).", "HSE06 run on the free sheet of BiOI for its spin–orbit shifts, with the coupling, started from r²SCAN, in our DFT code (6 atoms): 369 s on 16 vCPUs (Intel Xeon)."]}